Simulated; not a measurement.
{"formula": "Tl2Ag2PaSe4", "space_group": "C2/m", "property": "effective masses", "method": {"name": "r²SCAN+rVV10 without spin–orbit coupling or phonons, as the bare bands' conductivity masses, averaged over each edge's carriers at 300 K", "program": "The DFT code and BoltzTraP2 26.3.1", "known_error": "We have no test on magnets or on bands as narrow as its holes', whose masses depend strongly on the functional, and whose real carriers often hop as small polarons."}, "notes": ["A carrier's mass is the harmonic mean over directions.", "The distance to the next band is the least at one k-point, among the states within 0.1 eV of the edge.", "The masses are averaged over magnetic domains.", "The moments are held in their order, which a real crystal may have lost at 300 K. Another order, even of nearly the same energy, can halve or double a heavy mass.", "Values are capped at 50 mₑ. A heavier mass is only rough, and the interpolation's noise can make it far too light.", "In reality an actinide's 5f bands are much changed by spin–orbit coupling and by correlation, which are left out, so the figures for any edge that is made of them are only a rough guide.", "The remaining notes are on the crystal's structure and ground state.", "Few compounds of Pa have been made, so a missing competing phase is likelier than usual.", "A partly filled 5f shell has several states in r²SCAN, and a calculation can end in one that is up to 0.1 eV per atom above the lowest, with another gap and another ranking of the magnetic orders.", "r²SCAN puts the filled 5f levels of protactinium too high and the empty ones too low, so the real gap may be much wider than r²SCAN's.", "The ground state's band edges weren't searched for again with spin–orbit coupling, so its gap with that may be too wide. The ground state's two gaps alone don't show whether spin–orbit coupling has inverted the bands.", "With spin–orbit coupling a gap in r²SCAN+rVV10 is usually too narrow, unless the bands are inverted, so it needn't be nearer the real one than the gap without.", "r²SCAN+rVV10 can choose the wrong magnetic order, or give one to a crystal that really has none."], "caution": "Some of these results are doubtful; see the notes after them.", "values": {"electron_mass_mₑ": 0.34, "electron_masses_by_direction_mₑ": {"at 13° from the normal to the bc plane": 0.27, "along b": 0.3, "at 13° from c": 0.54}, "electron_density_of_states_mass_mₑ": 0.34, "effective_density_of_conduction_states_at_300_K_per_cm3": 5e+18, "distance_to_the_next_conduction_band_of_its_spin_eV": 0.44, "hole_mass_mₑ": "over 50", "hole_masses_by_direction_mₑ": {"along b": 36, "at 3° from the normal to the bc plane": "over 50", "at 3° from c": "over 50"}, "hole_density_of_states_mass_mₑ": 18, "effective_density_of_valence_states_at_300_K_per_cm3": 1.8e+21, "distance_to_the_next_valence_band_of_its_spin_eV": 0.93}, "structure": {"cell": {"a": 14.455, "b": 4.286, "c": 9.461, "beta": 126.67}, "sites": [["Tl", "4i", 0.3721, 0, 0.2957], ["Ag", "4i", 0.3079, 0, 0.6265], ["Pa", "2a", 0, 0, 0], ["Se", "4i", 0.0725, 0, 0.3575], ["Se", "4i", 0.3445, 0, 0.9378]], "relaxed_in": "r²SCAN+rVV10", "starting_structure": "a calculated one, made by putting other elements into a structure from the Materials Project or the Crystallography Open Database and relaxing it with the learned potential PET-OMat"}, "ground_state": {"method": "r²SCAN+rVV10", "program": "dft", "energy_above_hull_meV_per_atom": 0, "magnetic_order": "antiferromagnetic"}, "notes_on_the_results": {"notes": ["Spin–orbit coupling, which is left out, takes much of r²SCAN+rVV10's gap, so the real masses may be far from these, and even several times lighter.", "Holes: 35.5 mₑ along b, 56 at 3° from the normal to the bc plane and 79 at 3° from c, with a harmonic mean of 51. Their density-of-states mass, with all bands and valleys, is 17.5 mₑ. At the edge's own wavevector, the next band of its spin lies 1.24 eV lower. Among the states within 0.1 eV of the edge, that vertical distance falls to about 0.93 eV.", "The gap of these bands, 0.30 eV, is well under HSE06's, 1.59, so a light band's mass is probably too light.", "The magnetic cell is twice as large as the crystal's primitive cell. That folds the bands, so the next band can be the same one, brought from another wavevector.", "The remaining notes are on the crystal's structure and ground state.", "The ground state's moments on protactinium are the spins alone, without the orbital moments that spin–orbit coupling brings. The real moments on protactinium, and their order, may be quite different, or they may vanish."]}, "run_times": {"this_property": ["r²SCAN+rVV10 single point with band energies, 7 runs (18 atoms, 96 k-points, spin-polarised): from 36 s (bands at 1 k-point) to 2.6 min (bands at 320 k-points) on 16 vCPUs, summing to 9.5 min.", "BoltzTraP2, band interpolation and Boltzmann transport (18 atoms, 4 bands, 441 irreducible k-points): 20 s on 4 vCPUs (AMD EPYC).", "Together these used 2.5 vCPU-hours."]}}